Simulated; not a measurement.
{"formula": "C14H14Cl2N2O4", "space_group": "P2_1", "property": "electric field gradients and quadrupole couplings", "method": {"name": "r²SCAN+rVV10", "program": "dft", "known_error": "In our tests on 74 crystals, 83 quadrupole couplings of various elements lay typically 10% from the measured ones, and within 25% four times in five, though small ones can be far off."}, "notes": ["The gradients are for atoms at rest. Vzz is the tensor's principal value of largest size. A coupling is the size of eQVzz/h, for the isotope's tabulated quadrupole moment Q (Stone, IAEA, INDC(NDS)-0833, 2021). A site's number counts its element's sites in the structure's order.", "Our tests had no ²H, and no ¹⁴N in a molecule. Where water or a CH₃, NH₃ or NH₄ group turns, a measured coupling is an average, and can be far smaller.", "The remaining notes are on the crystal's structure and ground state.", "In a crystal of molecules, the gap in r²SCAN+rVV10 was typically 35 to 45% narrower than by G₀W₀ in our tests."], "caution": "Some of these results are doubtful; see the notes after them.", "values": {"sites": {"C1": {"Vzz_1e21_V_per_m2": -3.44, "asymmetry": 0.97}, "C2": {"Vzz_1e21_V_per_m2": 4.43, "asymmetry": 0.35}, "C3": {"Vzz_1e21_V_per_m2": 0.95, "asymmetry": 0.77}, "C4": {"Vzz_1e21_V_per_m2": 4.54, "asymmetry": 0.4}, "C5": {"Vzz_1e21_V_per_m2": 3.56, "asymmetry": 0.58}, "C6": {"Vzz_1e21_V_per_m2": 3.96, "asymmetry": 0.27}, "C7": {"Vzz_1e21_V_per_m2": 2.79, "asymmetry": 0.47}, "C8": {"Vzz_1e21_V_per_m2": 2.87, "asymmetry": 0.07}, "C9": {"Vzz_1e21_V_per_m2": 2.87, "asymmetry": 0.5}, "C10": {"Vzz_1e21_V_per_m2": 2.33, "asymmetry": 0.67}, "C11": {"Vzz_1e21_V_per_m2": 2.33, "asymmetry": 0.71}, "C12": {"Vzz_1e21_V_per_m2": 3.09, "asymmetry": 0.06}, "C13": {"Vzz_1e21_V_per_m2": 2.76, "asymmetry": 0.16}, "C14": {"Vzz_1e21_V_per_m2": 2.99, "asymmetry": 0.05}, "H1": {"Vzz_1e21_V_per_m2": 2.66, "asymmetry": 0.07, "isotope": "2H", "quadrupole_coupling_size_MHz": 0.184, "highest_NQR_line_MHz": 0.141}, "H2": {"Vzz_1e21_V_per_m2": 2.75, "asymmetry": 0.04, "isotope": "2H", "quadrupole_coupling_size_MHz": 0.19, "highest_NQR_line_MHz": 0.144}, "H3": {"Vzz_1e21_V_per_m2": 2.62, "asymmetry": 0.06, "isotope": "2H", "quadrupole_coupling_size_MHz": 0.181, "highest_NQR_line_MHz": 0.139}, "H4": {"Vzz_1e21_V_per_m2": 2.71, "asymmetry": 0.03, "isotope": "2H", "quadrupole_coupling_size_MHz": 0.188, "highest_NQR_line_MHz": 0.142}, "H5": {"Vzz_1e21_V_per_m2": 2.74, "asymmetry": 0.07, "isotope": "2H", "quadrupole_coupling_size_MHz": 0.19, "highest_NQR_line_MHz": 0.146}, "H6": {"Vzz_1e21_V_per_m2": 3.16, "asymmetry": 0.19, "isotope": "2H", "quadrupole_coupling_size_MHz": 0.218, "highest_NQR_line_MHz": 0.174}, "H7": {"Vzz_1e21_V_per_m2": 2.8, "asymmetry": 0.06, "isotope": "2H", "quadrupole_coupling_size_MHz": 0.194, "highest_NQR_line_MHz": 0.148}, "H8": {"Vzz_1e21_V_per_m2": 2.65, "asymmetry": 0.07, "isotope": "2H", "quadrupole_coupling_size_MHz": 0.183, "highest_NQR_line_MHz": 0.141}, "H9": {"Vzz_1e21_V_per_m2": 2.72, "asymmetry": 0.06, "isotope": "2H", "quadrupole_coupling_size_MHz": 0.188, "highest_NQR_line_MHz": 0.144}, "H10": {"Vzz_1e21_V_per_m2": 2.65, "asymmetry": 0.04, "isotope": "2H", "quadrupole_coupling_size_MHz": 0.183, "highest_NQR_line_MHz": 0.139}, "H11": {"Vzz_1e21_V_per_m2": 2.85, "asymmetry": 0.05, "isotope": "2H", "quadrupole_coupling_size_MHz": 0.197, "highest_NQR_line_MHz": 0.15}, "H12": {"Vzz_1e21_V_per_m2": 2.71, "asymmetry": 0.23, "isotope": "2H", "quadrupole_coupling_size_MHz": 0.188, "highest_NQR_line_MHz": 0.151}, "H13": {"Vzz_1e21_V_per_m2": 2.9, "asymmetry": 0.06, "isotope": "2H", "quadrupole_coupling_size_MHz": 0.2, "highest_NQR_line_MHz": 0.153}, "H14": {"Vzz_1e21_V_per_m2": 2.86, "asymmetry": 0.06, "isotope": "2H", "quadrupole_coupling_size_MHz": 0.198, "highest_NQR_line_MHz": 0.151}, "O1": {"Vzz_1e21_V_per_m2": -14.8, "asymmetry": 0.05, "isotope": "17O", "quadrupole_coupling_size_MHz": 9.19, "highest_NQR_line_MHz": 2.75}, "O2": {"Vzz_1e21_V_per_m2": 15.8, "asymmetry": 0.44, "isotope": "17O", "quadrupole_coupling_size_MHz": 9.76, "highest_NQR_line_MHz": 2.83}, "O3": {"Vzz_1e21_V_per_m2": -15.1, "asymmetry": 0.09, "isotope": "17O", "quadrupole_coupling_size_MHz": 9.37, "highest_NQR_line_MHz": 2.81}, "O4": {"Vzz_1e21_V_per_m2": -12.9, "asymmetry": 0.72, "isotope": "17O", "quadrupole_coupling_size_MHz": 7.98, "highest_NQR_line_MHz": 2.21}, "N1": {"Vzz_1e21_V_per_m2": -7.61, "asymmetry": 0.45, "isotope": "14N", "quadrupole_coupling_size_MHz": 3.76, "highest_NQR_line_MHz": 3.25}, "N2": {"Vzz_1e21_V_per_m2": -6.75, "asymmetry": 0.53, "isotope": "14N", "quadrupole_coupling_size_MHz": 3.34, "highest_NQR_line_MHz": 2.94}, "Cl1": {"Vzz_1e21_V_per_m2": 37.5, "asymmetry": 0.03, "Vzz_axis": "towards a neighbouring C", "isotope": "35Cl", "quadrupole_coupling_size_MHz": 74.0, "highest_NQR_line_MHz": 37.0}, "Cl2": {"Vzz_1e21_V_per_m2": 36.7, "asymmetry": 0.03, "Vzz_axis": "towards a neighbouring C", "isotope": "35Cl", "quadrupole_coupling_size_MHz": 72.5, "highest_NQR_line_MHz": 36.3}}}, "structure": {"cell": {"a": 10.995, "b": 4.513, "c": 15.186, "beta": 103.08}, "sites": [["C", "2a", 0.0396, 0.0108, 0.2782], ["C", "2a", 0.1199, 0.854, 0.2245], ["C", "2a", 0.1475, 0.4411, 0.5907], ["C", "2a", 0.1618, 0.4971, 0.6924], ["C", "2a", 0.2373, 0.7545, 0.9479], ["C", "2a", 0.2482, 0.5659, 0.0321], ["C", "2a", 0.2519, 0.2332, 0.5847], ["C", "2a", 0.2765, 0.0978, 0.5083], ["C", "2a", 0.2878, 0.356, 0.742], ["C", "2a", 0.3302, 0.1844, 0.6691], ["C", "2a", 0.3675, 0.1214, 0.8885], ["C", "2a", 0.3785, 0.9079, 0.5185], ["C", "2a", 0.4337, 0, 0.6794], ["C", "2a", 0.4566, 0.8593, 0.6033], ["H", "2a", 0.0758, 0.8801, 0.1529], ["H", "2a", 0.0553, 0.3489, 0.561], ["H", "2a", 0.1272, 0.6195, 0.2419], ["H", "2a", 0.1555, 0.6494, 0.5557], ["H", "2a", 0.1577, 0.7318, 0.7073], ["H", "2a", 0.1927, 0.061, 0.8152], ["H", "2a", 0.2172, 0.1396, 0.4421], ["H", "2a", 0.2583, 0.711, 0.0908], ["H", "2a", 0.3313, 0.4269, 0.0428], ["H", "2a", 0.3548, 0.5309, 0.7689], ["H", "2a", 0.3978, 0.7957, 0.46], ["H", "2a", 0.4192, 0.8713, 1.0041], ["H", "2a", 0.4639, 0.213, 0.3904], ["H", "2a", 0.4959, -0.0317, 0.7453], ["O", "2a", 0.0617, 0.2437, 0.3175], ["O", "2a", 0.0641, 0.3522, 0.7259], ["O", "2a", 0.145, 0.7628, 0.8859], ["O", "2a", 0.4709, 0.2433, 0.9013], ["N", "2a", 0.2738, 0.1722, 0.8174], ["N", "2a", 0.344, 0.917, 0.9518], ["Cl", "2a", 0.1159, 0.3373, 0.0257], ["Cl", "2a", 0.2729, 1.0072, 0.2448]], "relaxed_in": "r²SCAN+rVV10", "starting_structure": "a measured one from the Crystallography Open Database"}, "ground_state": {"method": "r²SCAN+rVV10", "program": "dft", "energy_above_hull_meV_per_atom": 249, "magnetic_order": "none"}, "notes_on_the_results": {"notes": ["By Löwdin's projections, Cl1's p orbital along the axis of Vzz holds 1.25 electrons, and the two across it 1.96 each on average; Cl2's p orbital along the axis of Vzz holds 1.27 electrons, and the two across it 1.96 each on average. These counts move charge from anions to cations, so they compare only between sites with like neighbours, and to about 0.03 electron. In our tests such counts followed large changes of a gradient, but not always those of about 10%.", "Where the asymmetry is near 1, Vzz's sign and axis say little.", "The remaining notes are on the crystal's structure and ground state.", "Its volume ends 7% smaller than in the measured structure from which it began. The calculation leaves out thermal and zero-point expansion."]}, "run_times": {"this_property": ["r²SCAN+rVV10 single point with electric field gradients (72 atoms, 60 k-points): 61 s on 16 vCPUs (Intel Xeon).", "r²SCAN+rVV10 single point (72 atoms, 60 k-points): 1.9 min on 16 vCPUs (Intel Xeon).", "Together these used 47 vCPU-minutes."]}}